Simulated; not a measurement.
{"formula": "Li2SiO3", "space_group": "Cmc2_1", "property": "band gap under pressure", "method": {"name": "r²SCAN, from cells of slightly less and more volume with the shape and atoms relaxed, at 0 K", "program": "dft", "known_error": "In our tests of r²SCAN on nine mostly stiff crystals without moments, the gap's dE/d ln V was on average 1.0 eV from the measured one and its dE/dP 7 meV per GPa, though a soft crystal's error per GPa can be many times that."}, "notes": ["The remaining notes are on the crystal's structure and ground state.", "The gap in r²SCAN is typically 20 to 30% too narrow, by our tests."], "values": {"gap_slope_with_pressure_meV_per_GPa": 63.4, "gap_slope_with_log_volume_eV": -5.22, "least_direct_gap_slope_with_log_volume_eV": -5.42, "hydrostatic_bulk_modulus_GPa": 82.4}, "structure": {"cell": {"a": 9.353, "b": 5.364, "c": 4.665}, "sites": [["Li", "8b", 0.1741, 0.1562, 0], ["Si", "4a", 0, 0.3281, 0.4959], ["O", "4a", 0, 0.3845, 0.8503], ["O", "8b", 0.1452, 0.1901, 0.4128]], "relaxed_in": "r²SCAN", "starting_structure": "a measured one from the Crystallography Open Database"}, "ground_state": {"method": "r²SCAN", "program": "dft", "energy_above_hull_meV_per_atom": 0, "band_gap_eV": 6.07, "magnetic_order": "none"}, "notes_on_the_results": {"notes": ["With 2% less and more volume (steps of 0.02 in ln V), and the shape and atoms relaxed, the pressure changes by +1.72 and −1.57 GPa, which is a bulk modulus of 82.4 GPa. Each 1% of volume changes a by 0.31%, b by 0.38% and c by 0.31%.", "The r²SCAN gap changes by +105 meV when squeezed and by −104 meV when stretched, so dE/d ln V is −5.22 eV and dE/dP is 63.4 meV per GPa.", "The least direct gap changes by +109 meV when squeezed and by −108 meV when stretched, so its dE/d ln V is −5.42 eV and its dE/dP is 65.7 meV per GPa."]}, "run_times": {"this_property": ["r²SCAN relaxation in a fixed cell, 6 runs (12 atoms, 336 k-points): from 6 s (1 step) to 13 s (6 steps) on 16 vCPUs (AMD EPYC), summing to 65 s.", "r²SCAN single point with band energies, 3 runs (12 atoms, 96 k-points, bands at 52 k-points): 10 s each on 4 vCPUs (AMD EPYC), summing to 30 s.", "Together these used 19 vCPU-minutes."]}}